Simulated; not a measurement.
{"material": "amorphous SiO₂/largely crystalline HfO₂ with an oxide layer of 50% Sn and 50% Zr", "family": "dipole layers between amorphous silica and largely crystalline hafnia", "design": {"dopant": "Zr", "codopant": "Sn", "share": 50}, "added_cations_1e14_per_cm2": {"Sn": 3.63, "Zr": 3.63}, "method": "Learned potentials made this structure. NEP89 quenched the two films, and PET-MAD relaxed them, and then, with every mass set to 25 u, melted the middle of the stack at 5000 K, held it at 3200 K for 4.5 ps, cooled it to 1400 K in 9 ps and then to 100 K, and relaxed it. r²SCAN at 500 eV (PAW, Γ point, dipole correction) then relaxed it for up to 12 steps, towards 0.12 eV/Å. Atoms tagged 0 stayed where the potentials put them, and those tagged 2 moved as one body. The undoped stacks' and crystalline oxides' values were calculated beforehand in the DFT code, with the same PAW files. A threshold shift is the vacuum step of a blank, which is the same stack with a layer of HfO₂, less this stack's.", "check_against_measurements": "This method missed its check: for six elements, differences between mean shifts were 0.32 V off, where 0.25 was allowed and predicting no change gives 0.44. That supports a large change's direction, and not its size. The other quantities are unchecked. No measured shift was compared for Sn. No measured shift was compared for Zr.", "limits": "There is no silicon channel, gate metal or fixed charge, and the layer was put at the interface by hand. The potentials have no explicit long-range electrostatics. PET-MAD's energies favour large dipoles more than r²SCAN's do, so it probably exaggerates differences between layers. The slab's free faces can set its gap. The melt's height is fixed by an assumed volume for each oxide, which the added thickness mostly repeats.", "note": "This is one small glass. Its step scatters from glass to glass by 0.6 to 1.2 V, depending on the layer, so only the mean of many is a prediction. A state's shares are as the DFT code divides it among the atoms, and another division would give other shares.", "zero_of_the_shifts": "The blank only adds HfO₂ to HfO₂, which should shift nothing, yet its vacuum step lies 0.26 ± 0.05 V from that of the stack with no layer, for an unknown cause. So the zero of these shifts is unsure by about that much, and those from the blank were mostly more negative than the measured ones. This layer's mean shift is negative from the blank and positive from the stack with no layer, so the calculation doesn't show which way it moves a threshold.", "threshold_shift_of_all_cells_V": {"mean": -0.092, "standard_error": 0.066, "cells": 121, "mean_from_the_stack_with_no_layer": 0.193}, "r2SCAN": {"vacuum_step_hafnia_less_silica_eV": -1.518, "slab_gap_eV": 3.307, "highest_filled_state_shares": {"O": 0.95, "Si": 0.0, "Hf": 0.05, "Zr": 0.0, "Sn": 0.0}, "lowest_empty_state_shares": {"O": 0.57, "Si": 0.02, "Hf": 0.08, "Zr": 0.03, "Sn": 0.31}, "threshold_shift_V": -0.108, "largest_force_left_eV_per_angstrom": 0.083, "dopants": {"Sn": {"effective_coordination_number": 5.23, "oxygen_bond_angstrom": 2.054, "share_of_its_oxygens_on_Si": 0.35, "share_of_its_oxygens_on_Hf": 0.47}, "Zr": {"effective_coordination_number": 5.45, "oxygen_bond_angstrom": 2.094, "share_of_its_oxygens_on_Si": 0.37, "share_of_its_oxygens_on_Hf": 0.53}}, "Si_O_Si_bridges": 40, "oxygens_on_one_Si": 16, "O_O_bonds": 0}, "structure_from_the_learned_potentials": {"cell_angstrom": [10.5, 10.5, 29.0], "elements": "O Si O O O O O O O O O O O Si Si Si O O Si Si O O O O Si Si O Si Si O Si O Si O O O O Si O Si Si O O O Si O O O O O Si O O O O O O O Si O Si O Si O O Si Si Si Si O O O O Hf O O O Hf O O O Hf O O Hf O O Hf Hf O O Hf O O O O Hf O O O O Hf Hf O Hf O Hf Hf O Hf O O O Hf O O Hf O O Hf O O O Hf Hf O Hf O O O O Hf Hf O O Hf O O O O O Hf O O O O O O Zr Sn O O O O O O O Zr O O Sn Zr O O Sn Zr O Sn", "tags": "100110001110111100110010000011100110110001111101011010011110000111001100121121222111221122211111122121222221211212221121221121112212211221112221111111111111111111111111", "positions_angstrom": [[7.038, 9.561, 15.627], [8.002, 7.991, 5.945], [7.133, 3.147, 7.316], [7.834, 6.593, 9.376], [0.608, 4.465, 9.377], [8.863, 3.274, 5.408], [6.727, 7.056, 5.558], [1.797, 2.548, 8.395], [8.932, 8.58, 12.722], [4.136, 4.773, 12.327], [1.851, 6.258, 10.782], [3.029, 1.208, 6.481], [9.696, 0.153, 11.58], [5.2, 10.427, 12.153], [0.6, 8.011, 15.69], [2.705, 5.072, 16.854], [7.755, 9.486, 5.283], [6.931, 1.698, 5.059], [4.546, 4.245, 10.854], [2.658, 1.257, 13.138], [6.109, 5.636, 7.691], [7.339, 0.576, 7.419], [2.144, 1.368, 18.254], [2.779, 5.827, 8.296], [5.842, 5.8, 6.104], [6.678, 1.872, 8.186], [9.803, 2.257, 7.864], [6.895, 0.259, 5.86], [4.349, 8.938, 9.442], [4.035, 1.413, 16.516], [2.236, 7.756, 11.254], [10.271, 7.116, 8.076], [10.006, 3.238, 6.545], [1.594, 1.002, 11.964], [5.253, 2.819, 10.912], [5.298, 10.439, 5.863], [5.608, 5.344, 10.252], [6.707, 2.177, 11.221], [10.113, 4.796, 6.991], [2.876, 5.554, 6.697], [8.895, 7.682, 8.734], [7.259, 1.978, 9.695], [7.477, 3.12, 12.289], [4.935, 9.803, 10.683], [9.829, 9.046, 11.478], [10.152, 2.339, 13.172], [8.03, 8.326, 7.529], [3.16, 4.083, 10.074], [1.516, 6.285, 6.112], [4.103, 1.058, 12.512], [0.044, 1.479, 11.848], [4.183, 9.732, 8.028], [6.593, 0.734, 11.977], [0.881, 2.665, 5.896], [4.234, 6.1, 5.973], [9.32, 8.625, 9.978], [0.88, 8.538, 11.665], [2.892, 8.452, 9.938], [2.052, 5.174, 9.61], [3.01, 3.944, 6.503], [10.464, 6.344, 6.652], [6.355, 4.455, 5.288], [4.367, 0.51, 7.066], [6.774, 7.139, 12.843], [10.398, 2.292, 10.463], [6.244, 6.347, 9.135], [2.219, 2.569, 6.815], [7.271, 3.165, 5.703], [0.348, 2.866, 9.06], [5.384, 7.717, 9.187], [9.401, 7.14, 5.646], [5.075, 1.674, 7.969], [7.376, 1.972, 20.266], [9.18, 10.045, 23.513], [0.57, 7.013, 17.008], [0.327, 9.894, 20.032], [5.679, 8.582, 22.12], [9.413, 5.706, 19.852], [2.179, 0.805, 21.933], [2.18, 3.33, 22.122], [7.43, 0.839, 23.889], [7.405, 8.468, 18.641], [0.677, 9.496, 16.423], [7.376, 9.911, 20.104], [7.428, 7.463, 22.41], [3.928, 6.09, 23.881], [6.088, 4.747, 14.422], [4.008, 2.775, 18.129], [2.18, 10.047, 23.515], [3.931, 8.897, 23.941], [9.178, 0.799, 21.93], [5.71, 0.563, 19.836], [2.516, 0.061, 14.301], [6.807, 1.902, 15.261], [4.621, 6.948, 14.888], [7.328, 7.259, 20.277], [7.53, 3.274, 18.503], [3.93, 0.839, 23.885], [2.18, 8.58, 22.122], [6.018, 1.76, 18.06], [5.68, 6.056, 21.928], [0.496, 3.108, 18.684], [3.929, 2.214, 22.414], [9.179, 3.325, 22.125], [5.68, 4.799, 23.51], [7.426, 3.649, 23.94], [3.928, 7.466, 22.412], [7.514, 3.387, 14.258], [7.428, 8.897, 23.936], [4.01, 8.282, 18.387], [0.489, 1.827, 20.263], [0.431, 3.646, 23.94], [4.026, 1.973, 20.06], [5.68, 10.048, 23.513], [9.181, 8.576, 22.122], [0.427, 6.087, 23.89], [9.139, 0.569, 19.832], [3.729, 9.334, 16.312], [9.183, 6.049, 21.929], [2.168, 0.223, 19.929], [2.174, 6.054, 21.931], [3.93, 3.649, 23.939], [0.188, 7.264, 20.172], [0.189, 8.409, 18.547], [0.429, 7.46, 22.415], [4.207, 7.166, 20.093], [5.778, 5.878, 19.865], [1.755, 7.799, 14.636], [0.43, 8.896, 23.941], [7.429, 6.09, 23.881], [9.172, 2.014, 18.388], [2.179, 4.798, 23.513], [7.428, 2.212, 22.415], [0.308, 4.386, 20.129], [2.313, 4.069, 18.148], [0.43, 2.211, 22.414], [5.679, 3.331, 22.119], [2.153, 9.001, 18.588], [7.594, 4.708, 19.887], [9.044, 9.61, 18.282], [5.682, 0.805, 21.933], [9.18, 4.797, 23.513], [0.427, 0.837, 23.885], [4.041, 9.863, 19.927], [3.37, 7.692, 12.468], [2.386, 2.68, 13.82], [5.297, 4.239, 18.791], [7.358, 6.737, 15.709], [0.706, 3.28, 14.708], [2.194, 0.395, 16.343], [9.252, 4.29, 14.963], [8.854, 7.018, 18.203], [9.611, 7.585, 15.136], [3.399, 6.482, 17.312], [5.733, 9.648, 18.095], [7.218, 4.485, 16.871], [5.221, 9.447, 13.466], [9.06, 5.856, 16.399], [9.547, 4.491, 17.968], [5.9, 6.997, 18.058], [5.838, 0.464, 16.299], [7.711, 8.229, 14.237], [1.535, 4.87, 15.762], [0.87, 1.962, 16.115], [3.529, 8.625, 14.354], [5.606, 5.678, 16.367], [4.073, 4.22, 16.423], [5.182, 6.135, 13.152]]}, "structure_after_r2SCAN": {"cell_angstrom": [10.5, 10.5, 29.0], "elements": "O Si O O O O O O O O O O O Si Si Si O O Si Si O O O O Si Si O Si Si O Si O Si O O O O Si O Si Si O O O Si O O O O O Si O O O O O O O Si O Si O Si O O Si Si Si Si O O O O Hf O O O Hf O O O Hf O O Hf O O Hf Hf O O Hf O O O O Hf O O O O Hf Hf O Hf O Hf Hf O Hf O O O Hf O O Hf O O Hf O O O Hf Hf O Hf O O O O Hf Hf O O Hf O O O O O Hf O O O O O O Zr Sn O O O O O O O Zr O O Sn Zr O O Sn Zr O Sn", "tags": "100110001110111100110010000011100110110001111101011010011110000111001100121121222111221122211111122121222221211212221121221121112212211221112221111111111111111111111111", "positions_angstrom": [[7.05, 9.202, 15.811], [8.002, 7.991, 5.945], [7.133, 3.147, 7.316], [7.838, 6.593, 9.383], [0.612, 4.457, 9.381], [8.863, 3.274, 5.408], [6.727, 7.056, 5.558], [1.797, 2.548, 8.395], [8.874, 8.571, 12.627], [4.035, 4.735, 12.225], [1.915, 6.188, 10.779], [3.029, 1.208, 6.481], [9.832, 0.074, 11.514], [5.321, 10.402, 12.104], [0.655, 8.019, 15.413], [2.627, 5.041, 16.622], [7.755, 9.486, 5.283], [6.931, 1.698, 5.059], [4.548, 4.191, 10.79], [2.741, 1.222, 12.983], [6.109, 5.636, 7.691], [7.339, 0.576, 7.419], [2.186, 1.265, 17.978], [2.779, 5.827, 8.296], [5.842, 5.8, 6.104], [6.678, 1.872, 8.186], [9.803, 2.257, 7.864], [6.895, 0.259, 5.86], [4.352, 8.916, 9.421], [4.008, 1.397, 16.187], [2.265, 7.705, 11.189], [10.271, 7.116, 8.076], [10.006, 3.238, 6.545], [1.747, 1.023, 11.736], [5.304, 2.797, 10.898], [5.298, 10.439, 5.863], [5.616, 5.332, 10.259], [6.778, 2.178, 11.196], [10.113, 4.796, 6.991], [2.876, 5.554, 6.697], [8.895, 7.682, 8.734], [7.308, 2.007, 9.665], [7.528, 3.078, 12.296], [4.954, 9.744, 10.678], [9.865, 8.98, 11.443], [10.258, 2.178, 13.071], [8.03, 8.326, 7.529], [3.192, 4.008, 9.971], [1.516, 6.285, 6.112], [4.233, 1.027, 12.485], [0.163, 1.4, 11.725], [4.183, 9.732, 8.028], [6.699, 0.69, 11.863], [0.881, 2.665, 5.896], [4.234, 6.1, 5.973], [9.348, 8.617, 9.95], [0.896, 8.424, 11.66], [2.875, 8.439, 9.879], [2.078, 5.124, 9.584], [3.01, 3.944, 6.503], [10.464, 6.344, 6.652], [6.355, 4.455, 5.288], [4.367, 0.51, 7.066], [6.77, 7.054, 12.685], [10.377, 2.271, 10.416], [6.253, 6.338, 9.132], [2.219, 2.569, 6.815], [7.271, 3.165, 5.703], [0.343, 2.867, 9.036], [5.374, 7.692, 9.168], [9.401, 7.14, 5.646], [5.075, 1.674, 7.969], [7.365, 1.845, 19.951], [9.173, 9.927, 23.191], [0.614, 7.016, 16.728], [0.304, 9.754, 19.797], [5.673, 8.463, 21.798], [9.375, 5.58, 19.529], [2.173, 0.686, 21.611], [2.174, 3.212, 21.799], [7.424, 0.72, 23.567], [7.401, 8.41, 18.158], [0.718, 9.508, 16.092], [7.371, 9.797, 19.696], [7.422, 7.345, 22.088], [3.922, 5.971, 23.559], [6.001, 4.611, 14.197], [4.0, 2.704, 17.817], [2.174, 9.928, 23.192], [3.924, 8.779, 23.619], [9.171, 0.681, 21.608], [5.665, 0.436, 19.544], [2.514, -0.031, 14.064], [6.757, 1.532, 14.958], [4.71, 6.881, 14.74], [7.33, 7.17, 19.907], [7.5, 3.092, 18.19], [3.924, 0.721, 23.562], [2.174, 8.462, 21.8], [5.97, 1.616, 17.772], [5.674, 5.938, 21.606], [0.471, 2.97, 18.336], [3.923, 2.096, 22.092], [9.173, 3.206, 21.803], [5.674, 4.68, 23.188], [7.42, 3.531, 23.618], [3.922, 7.347, 22.089], [7.436, 3.244, 14.295], [7.422, 8.779, 23.614], [3.969, 8.159, 18.165], [0.483, 1.696, 19.924], [0.425, 3.528, 23.618], [4.058, 1.922, 19.748], [5.674, 9.93, 23.191], [9.175, 8.458, 21.8], [0.421, 5.969, 23.568], [9.121, 0.437, 19.516], [3.844, 9.34, 16.062], [9.177, 5.93, 21.607], [2.129, 0.108, 19.64], [2.168, 5.935, 21.609], [3.924, 3.53, 23.617], [0.192, 7.106, 19.88], [0.186, 8.295, 18.318], [0.423, 7.341, 22.093], [4.206, 7.05, 19.816], [5.818, 5.812, 19.546], [1.849, 7.706, 14.43], [0.424, 8.778, 23.619], [7.423, 5.972, 23.559], [9.146, 1.88, 18.065], [2.173, 4.679, 23.191], [7.422, 2.094, 22.093], [0.251, 4.246, 19.789], [2.284, 3.977, 17.875], [0.424, 2.093, 22.092], [5.673, 3.213, 21.797], [2.131, 8.93, 18.279], [7.558, 4.58, 19.526], [9.099, 9.512, 17.956], [5.676, 0.687, 21.61], [9.174, 4.678, 23.191], [0.421, 0.718, 23.563], [3.98, 9.761, 19.727], [3.482, 7.675, 12.326], [2.436, 2.598, 13.735], [5.298, 4.233, 18.331], [7.51, 6.455, 15.47], [0.699, 3.222, 14.512], [2.187, 0.405, 16.066], [9.263, 4.156, 14.75], [8.889, 6.911, 17.882], [9.685, 7.557, 14.86], [3.289, 6.437, 17.115], [5.612, 9.536, 17.902], [7.094, 3.985, 16.4], [5.381, 9.438, 13.451], [9.322, 5.787, 16.088], [9.512, 4.378, 17.629], [5.894, 6.887, 17.718], [5.721, 0.212, 16.042], [7.689, 8.076, 14.124], [1.38, 4.886, 15.585], [0.834, 1.98, 16.002], [3.613, 8.546, 14.192], [5.637, 5.438, 16.154], [3.949, 4.196, 16.083], [5.183, 6.046, 12.98]]}, "run_times": ["melt and quench of 2 cells with the learned potential PET-MAD, 64 runs (168 atoms): 2,034 to 7,077 s each on 4 vCPUs (AMD EPYC, Intel Xeon).", "r²SCAN relaxation, 127 runs (168 atoms): 129 to 1,223 s each on 16 vCPUs (AMD EPYC, Intel Xeon).", "HSE06 single point, 4 runs (168 atoms): 592 to 696 s each on 16 vCPUs (AMD EPYC, Intel Xeon)."]}